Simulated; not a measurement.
{"fragment": "Ti(CH3)Cl2", "formula": "TiCH3Cl2", "face": "γ-TiAl(110)", "about": "Part of a network of reactions for the thermal atomic layer deposition of TiAl on itself. The slab was cut from the crystal at rev-vdW-DF2's lattice (a = 2.808, c = 4.064 Å), and is 8.4 Å thick, with its lowest 57% of atoms held and Al outermost. Its indices are those of the usual four-atom cell, whose a is √2 times that one. In rev-vdW-DF2 it had the lowest surface energy, by only 1 to 3%, of 8 endings of 5 low-index faces that aren't polar, each in its smallest cell, at chemical potentials midway between those of the film's equilibria with its two neighbouring solids. In rev-vdW-DF2's tests of this slab with Cl, CO and an adatom, a finer k-mesh than the energies' moved an energy of adsorption by up to 0.02 eV (1.3%), a wider cell (where the site was the same) by 0.02 eV (1.4%), and more held layers by 0.09 eV (6.0%), where the percentages are of those energies' mean size. The film is taken to be this form of the crystal, though it may grow in another, or be amorphous. The clean slab has no moment in rev-vdW-DF2, but r²SCAN+rVV10 has a magnetic state that is 5 meV an atom lower, which isn't used.", "method": "Plane-wave PAW DFT. rev-vdW-DF2 made the structures and vibrations, from starts that learned potentials proposed, and r²SCAN+rVV10, optB88-vdW and RPBE are single points on those structures. optB88-vdW is close kin to rev-vdW-DF2, so their agreement shows little, and RPBE has no dispersion, so it binds large fragments too weakly. A star marks what is adsorbed. Each fragment is alone in its cell on a clean face, where a film that grows is crowded and rough. Energies are electronic, with no zero-point energy unless they say so. The slab is Al48Ti36, with its lowest 48 atoms held, in a cell of 1.37 nm² by 25 Å, with a dipole correction. Its k-mesh is 2×2 shifted for structures and 3×3 for energies, which are extrapolated from a Gaussian smearing of 0.2 eV. Each energy had a search for lower electronic states. rev-vdW-DF2's also tested for a magnet, and the other methods have spin only where it found one. Free molecules and solids were relaxed in rev-vdW-DF2 too, in cells and meshes of their own, and each method has one cutoff for them and the slab. Atoms count as bonded within 1.22 times the sum of their covalent radii plus 0.1 Å, and hollows of different stacking aren't told apart. Wavenumbers are with the slab held still, so by the reduced mass the stretch of a bond to one of its atoms is too low, by up to about half where that atom is much the lighter.", "search": "The learned potential PET-MAD relaxed 112 starts, which were made by docking it at random sites. It then tried 64 changes to the lowest. Another learned potential relaxed 144 more starts. DFT relaxed 4 of the proposed structures.", "known_errors": ["Against 9 binding energies of H, O and small molecules on Ru, Rh and Ir, derived from measurements, the mean absolute error was 0.33 eV (29% of the mean size) in rev-vdW-DF2, 0.49 (43%) in r²SCAN+rVV10, 0.33 (29%) in optB88-vdW and 0.29 (25%) in RPBE. In rev-vdW-DF2, all of them were too strong. RPBE's error is mostly that of NH₃ and two alkanes, which it binds too weakly or not at all. In rev-vdW-DF2, 7 differences between them of over 0.2 eV (0.61 on average) were 25% off, and 100% had the right sign. So rev-vdW-DF2 missed our pass mark (0.2 eV and 25%, with differences under 50% off and 85% right in sign). Trends between faces are barely tested. No measured case had a halogen, a precursor or a large ligand, or was on Mo or a compound.", "In all 26 whole reactions that were checked against tabulated enthalpies (of metal halides, carbonyls and RuO₄), all four methods put the way from the gaseous precursor to the film too far uphill, by a mean 1.6 to 1.9 eV a molecule (47% to 57% of the mean size). Their spread doesn't show this error, and how it's shared among the steps is unknown.", "A random 75 early fragments were searched again, about three times as hard and from another seed. In rev-vdW-DF2 that found a state over 0.1 eV lower (3% of a mean formation energy) in 6 of them, by at most 0.8 eV. The larger ones among them had had about 50 to 65 starts on PET-MAD, where later ones have 112."], "formation_energy_eV": {"reaction": "Ti(solid) + CH4(g) + 2 HCl(g) → Ti(CH3)Cl2* + 1.5 H2(g)", "rev-vdW-DF2": -3.48, "r²SCAN+rVV10": -3.74, "optB88-vdW": -3.67, "RPBE": -2.59, "range": "1.15 eV, 34% of their mean size (0.26 eV without RPBE)", "signs": "agree"}, "in_rev-vdW-DF2": {"bonded": "Ti to 4 Al and 1 Ti; C to 1 Al; Cl to 1 Al (×2)", "bonds_to_the_slab_Å": {"Ti1–Ti(s)": [2.64], "Ti1–Al(s)": [2.73, 2.84, 2.88, 2.88], "C2–Al(s)": [2.17], "Cl6–Al(s)": [2.48], "Cl7–Al(s)": [2.38]}, "own_bonds_Å": {"Ti1–C2": 2.27, "C2–H3": 1.12, "C2–H4": 1.11, "C2–H5": 1.1, "Ti1–Cl6": 2.38, "Ti1–Cl7": 2.46}, "bader_charge_e": -1.11, "bader_charges_e": {"Ti1": 1.1, "C2": -0.72, "H3": -0.02, "H4": 0.03, "H5": 0.03, "Cl6": -0.75, "Cl7": -0.77}, "work_function_eV": {"clean": 4.29, "with_it": 4.4}, "d_band_centre_of_the_bonded_atoms_when_clean_eV": 1.13, "moment_of_the_cell_μB": 0.32, "largest_move_of_a_slab_atom_Å": 0.16, "poses_and_their_eV_above_it_on_the_structures_mesh": [["Ti to 4 Al and 1 Ti; C to 1 Al; Cl to 1 Al (×2)", 0.0], ["Ti to 4 Al and 1 Ti; C to 1 Al; Cl to 1 Al (×2)", 0.05]], "structure_Å": "Ti1 0.00 0.00 1.37; C2 1.72 1.18 2.28; H3 1.53 0.30 2.95; H4 2.82 1.27 2.33; H5 1.29 2.07 2.74; Cl6 -1.23 -1.76 2.39; Cl7 -1.53 1.61 2.42; Ti(s) -0.11 -0.04 -1.27; Al(s) -2.12 -1.48 0.10; Al(s) 2.06 -1.45 -0.01; Al(s) -2.14 1.39 0.13; Al(s) 2.05 1.31 0.14"}, "doubts": ["Some of these results are doubtful; see the notes after them."], "notes_on_the_results": {"doubts": ["It has a moment, but r²SCAN+rVV10 would make the whole slab a magnet. So that method ran without spin, and its energy includes rev-vdW-DF2's change with spin, of -0.01 eV.", "It has a moment in RPBE that differs from rev-vdW-DF2's by over 2 μB, so that energy may include the slab's own magnetism."]}, "run_times": ["a search for a fragment's poses with the learned potential PET-MAD (91 atoms): 501 s on 16 vCPUs (AMD EPYC).", "relaxations with a learned potential, and not DFT (91 atoms): 24 s on one shared H100.", "rev-vdW-DF2 relaxation of a slab, 5 runs (84 to 91 atoms): 24 to 257 s each on 16 vCPUs (AMD EPYC).", "rev-vdW-DF2 single point on a slab, with a search for lower electronic states, 4 runs (84 to 91 atoms): 22 to 349 s each on 16 vCPUs (AMD EPYC, Intel Xeon).", "r²SCAN+rVV10 single point on a slab, with a search for lower electronic states, 2 runs (84 to 91 atoms): 85 to 168 s each on 16 vCPUs (AMD EPYC).", "optB88-vdW single point on a slab, with a search for lower electronic states, 2 runs (84 to 91 atoms): 35 to 420 s each on 16 vCPUs (AMD EPYC, Intel Xeon).", "RPBE single point on a slab, with a search for lower electronic states, 2 runs (84 to 91 atoms): 26 to 853 s each on 16 vCPUs (AMD EPYC, Intel Xeon).", "rev-vdW-DF2 force constants of an adsorbate by finite differences in the DFT code, 2 runs (91 atoms): 1,335 to 1,338 s each on 16 vCPUs (Intel Xeon)."]}